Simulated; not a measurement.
{"formula": "C16H10CuF6N2O2", "space_group": "P-1", "property": "orbital make-up of the electronic states", "method": {"name": "r²SCAN+rVV10, with Löwdin's projections of the states", "program": "our DFT code", "known_error": "In our tests on 61 crystals, our DFT code and VASP agreed within 0.05 eV on a centre and 1 point on a share nine times in ten, but another choice of orbitals often changes a share by 10 to 60% of itself, and typically moves a centre by 0.1 eV, or by 0.3 for an early metal's d and 0.7 for a metal's p."}, "notes": ["Our DFT code projects the states on free atoms' orbitals, made orthogonal by Löwdin's method, and our own script averages over energy, so counts and shares are approximate.", "A shell's centre is the mean energy of the middle 80% of its filled states, over all its element's atoms, and its marks are the means around their 10% and 90% points. Its count includes its share of the bonds, so a formally empty shell has one too.", "Energies are from the valence-band top, and states are counted down to −12 eV. A shell may have gaps between its marks, so its centre is a mean and needn't be a level. Weight in a distant band can pull a mark far out, and the centre too.", "The shares of the highest filled and the lowest empty state are means over any states that are degenerate with them. Those within 0.3 eV can differ, since a flatter band nearby can outweigh that state.", "The rest of the states lies in shells that aren't named, such as most elements' outer s, or in no orbital, as between the atoms. Most metals' empty p shells aren't projected on, so their neighbours' counts and shares take in part of that weight.", "The remaining notes are on the crystal's structure and ground state.", "Without a U, the gap in r²SCAN+rVV10 of a compound with moments on an open d shell can be several times too narrow.", "r²SCAN+rVV10 can choose the wrong magnetic order, or give one to a crystal that really has none."], "caution": "Some of these results are doubtful; see the notes after them.", "values": {"filled_shells": {"N 2p": {"electrons_per_atom": 3.7, "centre_eV": -5.4, "lower_mark_eV": -10.6, "upper_mark_eV": -1.9}, "H 1s": {"electrons_per_atom": 0.7, "centre_eV": -6.52, "lower_mark_eV": -10.5, "upper_mark_eV": -3.9}, "Cu 3d": {"electrons_per_atom": 9.3, "centre_eV": -2.46, "lower_mark_eV": -4.8, "upper_mark_eV": -1.2}, "C 2p": {"electrons_per_atom": 2.6, "centre_eV": -5.84, "lower_mark_eV": -10.7, "upper_mark_eV": -1.8}, "O 2p": {"electrons_per_atom": 4.7, "centre_eV": -4.53, "lower_mark_eV": -8.3, "upper_mark_eV": -0.9}, "F 2p": {"electrons_per_atom": 5.1, "centre_eV": -6.78, "lower_mark_eV": -10.3, "upper_mark_eV": -4.9}}, "shares_within_0.3_eV_of_the_valence_band_top_percent": {"C 2p": 48, "O 2p": 24, "Cu 3d": 14, "N 2p": 9, "F 2p": 1, "H 1s": 1, "the rest": 4}, "shares_within_0.3_eV_of_the_conduction_band_bottom_percent": {"Cu 3d": 55, "O 2p": 15, "N 2p": 13, "C 2p": 7, "H 1s": 1, "F 2p": 1, "the rest": 9}, "shares_of_the_highest_filled_state_percent": {"C 2p": 59, "O 2p": 23, "Cu 3d": 12, "N 2p": 4, "F 2p": 1, "the rest": 2}, "shares_of_the_lowest_empty_state_percent": {"Cu 3d": 54, "O 2p": 15, "N 2p": 13, "C 2p": 8, "H 1s": 1, "F 2p": 1, "the rest": 9}, "other_spins_edge_below_the_valence_band_top_eV": 0.07, "other_spins_edge_above_the_conduction_band_bottom_eV": 1.01, "top_and_bottom_have_opposite_spins": false}, "structure": {"cell": {"a": 7.983, "b": 9.527, "c": 10.819, "alpha": 87.24, "beta": 72.48, "gamma": 69.66}, "sites": [["N", "2i", 0.0992, 0.114, 0.2671], ["N", "2i", 0.3499, 0.8715, 0.5196], ["H", "2i", 0.0594, 0.1074, 0.9665], ["H", "2i", 0.0457, 0.7121, 0.5936], ["H", "2i", 0.1794, 0.6421, 0.9521], ["H", "2i", 0.2243, 0.5445, 0.728], ["H", "2i", 0.2624, 0.138, 0.7482], ["H", "2i", 0.297, 0.894, -0.0126], ["H", "2i", 0.3126, 0.3547, 0.2911], ["H", "2i", 0.3436, 0.4756, 0.4802], ["H", "2i", 0.4429, 0.6808, 0.401], ["H", "2i", 0.4868, 0.9117, 0.7768], ["Cu", "2i", 0.2145, 0.9879, 0.3961], ["C", "2i", 0.0301, 0.6748, 0.3133], ["C", "2i", 0.03, 0.1508, 0.0644], ["C", "2i", 0.0263, 0.7474, 0.6919], ["C", "2i", 0.0883, 0.1665, 0.6297], ["C", "2i", 0.1011, 0.7094, 0.8908], ["C", "2i", 0.1342, 0.0633, 0.1427], ["C", "2i", 0.1273, 0.6554, 0.7666], ["C", "2i", 0.2349, 0.0871, 0.6728], ["C", "2i", 0.2807, 0.925, 0.0863], ["C", "2i", 0.356, 0.9366, 0.6265], ["C", "2i", 0.406, 0.8371, 0.1447], ["C", "2i", 0.4087, 0.2922, 0.3431], ["C", "2i", 0.4254, 0.3596, 0.4479], ["C", "2i", 0.4547, 0.7264, 0.4863], ["C", "2i", 0.4365, 0.3021, 0.9301], ["C", "2i", 0.4812, 0.8556, 0.6942], ["O", "2i", 0.0338, 0.1267, 0.5396], ["O", "2i", 0.4114, 0.8529, 0.2606], ["F", "2i", 0.0228, 0.427, 0.6077], ["F", "2i", -0.0201, 0.3538, 0.8038], ["F", "2i", 0.2115, 0.6443, 0.3025], ["F", "2i", 0.2748, 0.3185, 0.9068], ["F", "2i", 0.4739, 0.4283, 0.8937], ["F", "2i", 0.4044, 0.2997, 0.0594]], "relaxed_in": "r²SCAN+rVV10", "starting_structure": "a measured one from the Crystallography Open Database"}, "ground_state": {"method": "r²SCAN+rVV10", "program": "our DFT code", "energy_above_hull_meV_per_atom": 305, "magnetic_order": "ferromagnetic", "kind_of_order_is_decided_in_this_method": false}, "notes_on_the_results": {"notes": ["What a shell has below the lowest energy that is counted, as in the 2s bands of N, O and F, is left out, so its count can be short. That limit may run through a band here, so the marks and centres of N 2p, H 1s, C 2p and F 2p may depend on it.", "The remaining notes are on the crystal's structure and ground state.", "The crystal's relaxation moved far from the starting structure.", "Its volume ends 9% smaller than in the measured structure from which it began. The calculation leaves out thermal and zero-point expansion.", "The magnetic order is undecided, since the lowest states are too close to rank with confidence."]}, "run_times": {"this_property": ["Our DFT code, r²SCAN+rVV10 single point with density of states (74 atoms, 36 k-points, 336-point k-mesh for the density of states, spin-polarised): 12 min on 16 vCPUs (Intel Xeon)."]}}